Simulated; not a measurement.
{"formula": "FePd3Sb8", "space_group": "R-3", "property": "magnetic moments under pressure", "method": {"name": "r²SCAN, from cells of slightly less and more volume with the shape and atoms relaxed, at 0 K", "program": "dft", "known_error": "In our tests of r²SCAN on three strongly magnetic metals, the net moment's fall with pressure was within 12% of the measured one in two of them, but three times too small in YFe₂, and in 29 crystals whose d ln m/d ln V was 1 or more, another meta-GGA found no magnetic order in half, and typically differed by a factor of two in the rest."}, "notes": ["The values leave out spin–orbit coupling.", "The remaining notes are on the crystal's structure and ground state.", "r²SCAN puts the magnetic metals Cr, Fe and Co too low in energy beside many of their compounds, so one that has been made can seem unstable, most of all where that element is among its competing phases.", "r²SCAN can give a metal moments that are too large, or that the real one lacks, and can choose the wrong order."], "caution": "Some of these results are doubtful; see the notes after them.", "structure": {"cell": {"a": 9.199, "c": 11.251}, "sites": [["Fe", "3a", 0, 0, 0], ["Pd", "9e", 0.5, 0, 0], ["Sb", "6c", 0, 0, 0.3738], ["Sb", "18f", 0.0012, 0.247, 0.1224]], "relaxed_in": "r²SCAN", "starting_structure": "a calculated one, made by putting other elements into a structure from the Materials Project or the Crystallography Open Database and relaxing it with the learned potential PET-OMat"}, "values": {"log_moment_slope_with_log_volume": null, "hydrostatic_bulk_modulus_GPa": 81.1}, "ground_state": {"method": "r²SCAN", "program": "dft", "energy_above_hull_meV_per_atom": 47, "magnetic_order": "antiferromagnetic"}, "notes_on_the_results": {"notes": ["With 2% less and more volume (steps of 0.02 in ln V), and the shape and atoms relaxed, in the same magnetic order, the pressure changes by +1.56 and −1.68 GPa, which is a bulk modulus of 81.1 GPa. Each 1% of volume changes a by 0.32% and c by 0.37%.", "The integral of the spin density's size, which is 0.25 μB per atom, changes by −5.61% when squeezed and by +3.26% when stretched. Those make no single slope, as where the spin state changes. The squeezed side alone gives a d ln m/d ln V of 2.81 and the stretched side 1.63, and neither counts as a result.", "Its elastic constants didn't settle whether the structure is mechanically stable, and these results are for it with its symmetry kept."]}, "run_times": {"this_property": ["r²SCAN relaxation in a fixed cell, 11 runs (24 atoms, 160 k-points, spin-polarised): from 2.0 min (1 step) to 16 min (4 steps) on 16 vCPUs, summing to 90 min."]}}